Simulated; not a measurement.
{"formula": "BiOI", "space_group": "P4/nmm", "property": "relaxed structure and ground state", "method": {"name": "vdW-DF-cx", "program": "VASP 6.6.1", "in_general": "The crystal is relaxed with density functional theory in VASP, a plane-wave PAW code, using vdW-DF-cx, a nonlocal van der Waals functional, with spin. DFT starts from a learned potential's guess (PET-MAD or PET-OMat) where that lies near the starting structure, and from the starting structure too where the guess goes far. A few collinear magnetic orders are tried wherever a moment survives, and the relaxation keeps the starting symmetry unless such an order lowers it. All this is at 0 K, for perfectly ordered crystals, without zero-point energy, spin–orbit coupling or a Hubbard U. VASP gives the energies, forces and stresses, and our own optimiser moves the atoms and the cell, with the stress corrected for the finite cutoff.", "caveats": ["Spin–orbit coupling, which is left out, may narrow or close this gap. In our tests on 266 insulators with bismuth, pooled over methods from PBE and r²SCAN to hybrids and G₀W₀, it took 0.45 eV off the gap in the median, and up to 1.7."]}, "values": {"volume_Å3_per_atom": 24.23, "density_g_per_cm3": 8.04, "formation_energy_eV_per_atom": -1.04, "band_gap_eV": 1.54, "least_direct_gap_eV": 1.8, "magnetic_order": "none"}, "structure": {"origin_choice": 2, "cell": {"a": 3.993, "c": 9.114}, "sites": [["Bi", "2c", 0.25, 0.25, 0.1349], ["O", "2a", 0.75, 0.25, 0], ["I", "2c", 0.25, 0.25, 0.6654]], "relaxed_in": "vdW-DF-cx", "starting_structure": "a measured one from the Crystallography Open Database", "before_relaxation": {"space_group": "P4/nmm", "origin_choice": 2, "cell": {"a": 3.994, "c": 9.155}, "sites": [["Bi", "2c", 0.25, 0.25, 0.1336], ["O", "2a", 0.75, 0.25, 0], ["I", "2c", 0.25, 0.25, 0.6659]]}}, "measured": ["Measured at 295 K: a = 3.994 Å and c = 9.155 Å (Kandanapitiye et al., Inorganic Chemistry, 2014; COD 4341500). The relaxed volume is 0.5% smaller. In the measured cell, the relaxed fractional coordinates put every atom within 0.02 Å of its measured place."], "notes_on_the_results": {"notes": ["Relaxed BiOI: space group P4/nmm, 6 atoms in the primitive cell, 24.23 Å³ per atom, 8.04 g/cm³", "Neighbours: Bi has 4 O at 2.34 Å and 4 I at 3.36 Å [BiO₄I₄ square antiprism]. O has 4 Bi at 2.34 Å. I has 4 Bi at 3.36 Å. The shortest Bi–Bi distance is 3.74 Å.", "The strongest bonds, judged by their lengths, form layers, and the shortest contact between those is I–I at 4.13 Å.", "Formation energy: −1.040 eV per atom, from rhombohedral Bi (space group R-3m), O₂ molecules and solid I₂ (space group Cmce).", "Magnetism: no moments survive from a start with parallel spins.", "Band gap (vdW-DF-cx): 1.54 eV, indirect, from a point near k = (0.42, 0, 0.5) to a point near k = (0, 0, 0.33). The least direct gap is 1.80 eV, at Z. Spin–orbit coupling, which is left out, may narrow or close this gap. In our tests on 266 insulators with bismuth, pooled over methods from PBE and r²SCAN to hybrids and G₀W₀, it took 0.45 eV off the gap in the median, and up to 1.7. Here k is in the reciprocal axes of the conventional cell."]}, "run_times": {"this_calculation": ["VASP, vdW-DF-cx single point (6 atoms, 32 k-points, spin-polarised, light settings): 49 s on 16 vCPUs (AMD EPYC).", "The learned potential PET-OMat, finite-difference Hessian to precondition DFT's relaxation, 2 runs (6 atoms): 12 s each on 4 vCPUs (Intel Xeon).", "VASP, vdW-DF-cx relaxation, 2 runs (6 atoms): 86 s (128 k-points, 3 steps) and 99 s (32 k-points, 6 steps) on 16 vCPUs (Intel Xeon).", "VASP, vdW-DF-cx single point with band energies (6 atoms, 64 k-points, bands at 95 k-points): 71 s on 16 vCPUs (Intel Xeon).", "Together these used 83 vCPU-minutes."]}}